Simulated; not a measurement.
{"formula": "BaPb2Ti2O7", "space_group": "R32", "property": "electric field gradients and quadrupole couplings", "method": {"name": "r²SCAN", "program": "dft", "known_error": "In our tests on 74 crystals, 83 quadrupole couplings of various elements lay typically 10% from the measured ones, and within 25% four times in five, though small ones can be far off."}, "notes": ["The gradients are for atoms at rest. Vzz is the tensor's principal value of largest size. A coupling is the size of eQVzz/h, for the isotope's tabulated quadrupole moment Q (Stone, IAEA, INDC(NDS)-0833, 2021). A site's number counts its element's sites in the structure's order.", "Spin–orbit coupling is left out, which can move the gradients at and beside Pb. In our tests it moved some heavy elements' by next to nothing, and Bi's in Bi₂Se₃ by over half.", "We haven't compared a gradient at Pb with measurement, so the known error doesn't cover it.", "The remaining notes are on the crystal's structure and ground state.", "In a wide-gap oxide of Ti, V, Nb, Ta, Mo or W, the gap in r²SCAN is typically 0 to 15% below the measured edge of absorption, by our tests.", "With spin–orbit coupling a gap in r²SCAN is usually too narrow, so it needn't be nearer the real one than the gap without."], "values": {"sites": {"Ba": {"Vzz_1e21_V_per_m2": -3.92, "asymmetry": 0.0, "isotope": "137Ba", "quadrupole_coupling_size_MHz": 22.3, "highest_NQR_line_MHz": 11.2}, "Pb": {"Vzz_1e21_V_per_m2": -29.7, "asymmetry": 0.0}, "Ti": {"Vzz_1e21_V_per_m2": 3.11, "asymmetry": 0.0, "Vzz_axis": "along c (towards a neighbouring O)", "isotope": "49Ti", "quadrupole_coupling_size_MHz": 18.6, "highest_NQR_line_MHz": 3.98}, "O1": {"Vzz_1e21_V_per_m2": 1.24, "asymmetry": 0.0, "isotope": "17O", "quadrupole_coupling_size_MHz": 0.769, "highest_NQR_line_MHz": 0.231}, "O2": {"Vzz_1e21_V_per_m2": 4.06, "asymmetry": 0.15, "isotope": "17O", "quadrupole_coupling_size_MHz": 2.52, "highest_NQR_line_MHz": 0.751}}}, "structure": {"cell": {"a": 5.724, "c": 24.316}, "sites": [["Ba", "3a", 0, 0, 0], ["Pb", "6c", 0, 0, 0.2138], ["Ti", "6c", 0, 0, 0.4239], ["O", "3b", 0, 0, 0.5], ["O", "18f", 0.0132, 0.3895, 0.0682]], "relaxed_in": "r²SCAN", "starting_structure": "a calculated one from the Alexandria database"}, "ground_state": {"method": "r²SCAN", "program": "dft", "energy_above_hull_meV_per_atom": 74, "magnetic_order": "none"}, "run_times": {"this_property": ["r²SCAN single point with electric field gradients (12 atoms, 196 k-points): 26 s on 4 vCPUs (Intel Xeon)."]}}